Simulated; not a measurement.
{"formula": "BaPd2Pt", "space_group": "R-3m", "property": "orbital make-up of the electronic states", "method": {"name": "r²SCAN, with Löwdin's projections of the states", "program": "our DFT code", "known_error": "In our tests on 61 crystals, our DFT code and VASP agreed within 0.05 eV on a centre and 1 point on a share nine times in ten, but another choice of orbitals often changes a share by 10 to 60% of itself, and typically moves a centre by 0.1 eV, or by 0.3 for an early metal's d and 0.7 for a metal's p."}, "notes": ["Our DFT code projects the states on free atoms' orbitals, made orthogonal by Löwdin's method, and our own script averages over energy, so counts and shares are approximate.", "A shell's centre is the mean energy of the middle 80% of its filled states, over all its element's atoms, and its marks are the means around their 10% and 90% points. Its count includes its share of the bonds, so a formally empty shell has one too.", "Energies are from the Fermi level, and states are counted down to −12 eV, or −17 for Ba 5p. A shell may have gaps between its marks, so its centre is a mean and needn't be a level. Weight in a distant band can pull a mark far out, and the centre too.", "Densities of states are of both spins, and are converged to about 5%, except beside narrow peaks and in dips. Those at the Fermi level are averaged over about 0.1 eV, so beside a steep edge they take in its tail.", "The rest of the states lies in shells that aren't named, such as most elements' outer s, or in no orbital, as between the atoms. Most metals' empty p shells aren't projected on, so their neighbours' counts and shares take in part of that weight.", "The empty d shell of Ba is projected on for the shares, and not for the counts.", "The d shell of Ba is wide enough to take in part of the neighbours' states, so its weight at the Fermi level can be too high.", "These states are calculated without spin–orbit coupling, which would split Ba 5p and Pt 5d."], "values": {"filled_shells": {"Ba 5p": {"electrons_per_atom": 6.0, "centre_eV": -13.18, "lower_mark_eV": -13.9, "upper_mark_eV": -11.8}, "Pd 4d": {"electrons_per_atom": 9.4, "centre_eV": -2.55, "lower_mark_eV": -4.2, "upper_mark_eV": -1.0}, "Pt 5d": {"electrons_per_atom": 9.2, "centre_eV": -2.47, "lower_mark_eV": -4.3, "upper_mark_eV": -0.8}}, "states_at_the_fermi_level_per_eV_per_atom": 0.68, "mean_states_per_eV_per_atom_in_ranges_from_the_fermi_level": {"−1.5 to 0 eV": 1.24, "−0.3 to 0 eV": 0.53, "0 to 0.3 eV": 0.59, "0 to 1.5 eV": 0.35}, "shares_at_the_fermi_level_percent": {"Pd 4d": 50, "Pt 5d": 36, "Ba 5d": 5, "the rest": 9}, "states_at_the_fermi_level_per_eV_per_atom_of_its_element": {"Ba 5d": 0.14, "Pd 4d": 0.69, "Pt 5d": 0.97}}, "structure": {"cell": {"a": 5.645, "c": 26.652}, "sites": [["Ba", "3a", 0, 0, 0], ["Ba", "6c", 0, 0, 0.1393], ["Pd", "18h", 0.1669, 0.8331, 0.4144], ["Pt", "3b", 0, 0, 0.5], ["Pt", "6c", 0, 0, 0.332]], "relaxed_in": "r²SCAN", "starting_structure": "a calculated one from the Alexandria database"}, "ground_state": {"method": "r²SCAN", "program": "our DFT code", "energy_above_hull_meV_per_atom": 50, "magnetic_order": "none"}, "notes_on_the_results": {"notes": ["Within 1.5 eV of the Fermi level the density of states, per eV and atom and averaged over about 0.1 eV, is highest (1.85) at −1.25 eV. Within 1.5 eV of the Fermi level it is lowest (0.21) at +0.35 eV."]}, "run_times": {"this_property": ["Our DFT code, r²SCAN single point with density of states, 2 runs (12 atoms, 8×8×8 k-mesh, 14×14×14 k-mesh for the density of states): 33 to 56 s each on 16 vCPUs.", "Of these, the runs added for the analysis of the shells (methods run: r²SCAN) used 15 vCPU-minutes.", "Of these, the runs added for the analysis of the Fermi level (methods run: r²SCAN) used 8.8 vCPU-minutes.", "A calculation may also rest on runs that weren't added for it."]}}